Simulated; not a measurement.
{"formula": "SrEuSi2N4", "space_group": "I-4", "property": "refractive index and optical absorption", "method": {"name": "r²SCAN by independent particles, moved to HSE06's gap, without excitons, local fields, phonons or spin–orbit coupling", "program": "dft", "known_error": "We have no test on magnets, and in our tests on 54 other crystals with direct gaps over 1.2 eV, it missed the refractive index measured below the gap by 3% on average."}, "notes": ["The onsets share the error of HSE06's gap. In our tests on three rock-salt chalcogenides of divalent europium, HSE06's gap was 1 to 1.5 eV narrower than the measured one, and we have no test on its other compounds.", "Coordinates of k are in the reciprocal axes of the conventional cell.", "The remaining notes are on the crystal's structure and ground state.", "r²SCAN can make the volume of a compound of divalent Eu 5% too small.", "r²SCAN puts europium's filled 4f states too high, so the real gap may be much wider than r²SCAN's.", "r²SCAN can choose the wrong magnetic order, or give one to a crystal that really has none."], "caution": "Some of these results are doubtful; see the notes after them.", "structure": {"cell": {"a": 5.404, "c": 7.137}, "sites": [["Sr", "2a", 0, 0, 0], ["Eu", "2c", 0, 0.5, 0.25], ["Si", "2b", 0, 0, 0.5], ["Si", "2d", 0, 0.5, 0.75], ["N", "8g", 0.1243, 0.2495, 0.6253]], "relaxed_in": "r²SCAN", "starting_structure": "a calculated one from the Open Quantum Materials Database"}, "values": {"refractive_index_at_long_wavelengths": 2.16, "electronic_permittivity": 4.66, "refractive_index_at_589_nm": 2.23, "refractive_index_at_589_nm_by_polarisation": {"across c": 2.26, "along c": 2.18}, "birefringence_at_long_wavelengths": 0.065, "birefringence_at_589_nm": 0.078, "abbe_number": 17, "onset_of_direct_absorption_at_1_per_μm_eV": 3.18, "onset_above_band_gap_eV": 0.04, "onset_of_direct_absorption_at_10_per_μm_eV": 3.33, "direct_absorption_at_589_nm_per_μm": 0, "efficiency_of_an_ideal_solar_cell_0.5_μm_thick_by_direct_absorption_percent": 2.9}, "ground_state": {"method": "r²SCAN", "program": "dft", "energy_above_hull_meV_per_atom": 59, "magnetic_order": "ferromagnetic"}, "notes_on_the_results": {"notes": ["Every transition is moved up by 1.89 eV, which makes the least direct gap 3.18 eV, as in HSE06. The band gap in HSE06 is 3.14 eV, and without phonons nothing is absorbed between the two.", "The transition across r²SCAN's least direct gap, at a point near k = (0.41, 0.41, 0.48), is weak: its Kane energy 2|p|²/m is 0.07 eV, as a mean over polarisations (0.10 across c and 0.00 along c). No transition at that point up to 3.0 eV higher has a mean Kane energy of 1 eV.", "The polarisations' onsets lie close together: their spread, from where one reaches 1 per μm to where all do, is 0.05 eV.", "Up to 10 eV, the mean ε₂, smoothed by 0.1 eV, has peaks of 2.5 at 3.5 eV, 1.3 at 4.1 eV, 0.93 at 5.0 eV and 6.4 at 9.3 eV.", "Sunlight (AM1.5G) offers 1.2 mA/cm² above the band gap of 3.14 eV, of which a film 500 nm thick on a mirror, with no reflection at its front, absorbs 1.1. With only the radiative loss of a perfect absorber with that gap, a film's efficiency would be 2.9%. That is as uncertain as the absorption near the edge.", "The shift exceeds the gap that it corrects, so the strength of the absorption near the edge is uncertain. Where that absorption is strong, the index is uncertain too, even at long wavelengths. In a magnet one shift for all transitions is crude, and those within an ion's own shell, which colour many such crystals, are missing. r²SCAN misplaces the f levels of Eu, so the transitions from or to them are unreliable."]}, "run_times": {"this_property": ["HSE06 single point with band energies (8 atoms, 4×4×4 k-mesh, bands at 3 k-points, spin-polarised): 25 s on 16 vCPUs (Intel Xeon).", "r²SCAN single point with independent-particle optics (8 atoms, 8×8×8 k-mesh, 72 bands, k·p interpolation between the k-points, spin-polarised): 2.3 min on 4 vCPUs (Intel Xeon).", "r²SCAN single point with independent-particle optics (8 atoms, 8×8×8 k-mesh, 1 k-point for the optics, 28 empty bands, spin-polarised): 2.1 min on 4 vCPUs (Intel Xeon).", "Together these used 24 vCPU-minutes."]}}